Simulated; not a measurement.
{"formula": "Mg6CuAg", "space_group": "I4/mmm", "property": "plasma frequency and Fermi velocity", "method": {"name": "r²SCAN", "program": "The DFT code and BoltzTraP2 26.3.1", "known_error": "In our tests on 28 metals, its plasma frequencies missed the measured ones by 13% in the median and were mostly too high, most of all in the magnets Fe and FeSn, at 1.7 and 2.6 times the measured."}, "notes": ["BoltzTraP2 interpolated the bands from 338 irreducible k-points. The sums over the Fermi surface are at 300 K, without spin–orbit coupling. The plasma frequency is Drude's, unscreened. All electrons are taken to have one mean free path λ, which isn't calculated. Correlations that make electrons heavier are left out."], "values": {"plasma_frequency_eV": 7.09, "rms_fermi_velocity_1e5_m_per_s": 11.4, "resistivity_times_mean_free_path_1e-16_ohm_m2": 11.7, "lowest_plasma_frequency_eV": 6.64, "highest_plasma_frequency_eV": 7.3, "resistivity_times_mean_free_path_along_best_axis_1e-16_ohm_m2": 11.1, "resistivity_times_mean_free_path_along_worst_axis_1e-16_ohm_m2": 12.9}, "structure": {"cell": {"a": 4.647, "c": 14.428}, "sites": [["Mg", "4e", 0, 0, 0.2493], ["Mg", "8g", 0, 0.5, 0.1064], ["Cu", "2a", 0, 0, 0], ["Ag", "2b", 0, 0, 0.5]], "relaxed_in": "r²SCAN", "starting_structure": "a calculated one from the Alexandria database"}, "ground_state": {"method": "r²SCAN", "program": "dft", "energy_above_hull_meV_per_atom": 48, "magnetic_order": "none"}, "notes_on_the_results": {"notes": ["The plasma frequency is 7.30 eV in the ab plane and 6.64 along c, with a root mean square of 7.09. On their own k-mesh, these sums have 0.29 states per eV and atom at the Fermi level.", "The resistivity times λ is 11.1 × 10⁻¹⁶ Ω m² in the ab plane and 12.9 along c, with a harmonic mean of 11.7."]}, "run_times": {"this_property": ["r²SCAN single point with band energies, 2 runs (8 atoms, 288 k-points): 10 s (bands at 60 k-points) and 11 s (bands at 153 k-points) on 4 vCPUs (AMD EPYC).", "r²SCAN single point with band energies, 3 runs (8 atoms, 288 k-points): from 9 s (bands at 338 k-points) to 11 s (bands at 320 k-points) on 16 vCPUs (AMD EPYC), summing to 29 s.", "BoltzTraP2, band interpolation and Boltzmann transport, 3 runs (8 atoms): from 9 s (5 bands, 60 irreducible k-points) to 13 s (6 bands, 338 irreducible k-points) on 4 vCPUs (AMD EPYC), summing to 33 s.", "Together these used 11 vCPU-minutes."]}}